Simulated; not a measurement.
{"formula": "Co2MoGa", "space_group": "Fm-3m", "property": "optical response and colour of a metal", "method": {"name": "r²SCAN", "program": "dft", "known_error": "In our tests on 21 metals, its reflectance near 633 nm missed the measured one by 4 percentage points in the median, but by 19 to 28 in copper, TiN and AuAl₂, and in an earlier test by 38 in VN."}, "notes": ["The spectrum is that of independent particles, without local fields or spin–orbit coupling. The free electrons' damping isn't calculated, but taken as 0.1 eV. The transitions between bands are smeared by 0.1 eV, and their lifetimes, which would smooth peaks and dips, are left out.", "A reflectance is a flat surface's at normal incidence, and the colour is that of its mirror reflection in daylight. They and ε are means over polarisations. The film is free-standing and has that mean ε, and the sunlight is AM1.5G. The sphere is far smaller than the wavelength, and a value for a range is a mean over photon energy.", "These are the figures of the magnetic order that is given, and can change much with that order. The plasma energy and colour can be far off if the moments are false.", "The lowest plasmon is taken as the first energy at which ε₁ rises through zero with an ε₂ under 2, or under 5 if that zero is sharp. The strongest peak of energy loss can lie far higher. Over 8 eV ε₁ often grazes zero, so the plasmon can be many eV wide, and another zero could have counted. Its energy hasn't been tested against measurement.", "The remaining notes are on the crystal's structure and ground state.", "r²SCAN puts the magnetic metals Cr, Fe and Co too low in energy beside many of their compounds, so one that has been made can seem unstable, most of all where that element is among its competing phases.", "r²SCAN can give a metal moments that are too large, or that the real one lacks, and can choose the wrong order."], "caution": "The crystal's structure or ground state is in some doubt; see the notes after the results.", "structure": {"cell": {"a": 5.858}, "sites": [["Co", "8c", 0.25, 0.25, 0.25], ["Mo", "4a", 0, 0, 0], ["Ga", "4b", 0.5, 0.5, 0.5]], "relaxed_in": "r²SCAN", "starting_structure": "a calculated one from the Alexandria database"}, "values": {"unscreened_plasma_energy_of_free_electrons_eV": 3.66, "lowest_plasmon_eV": 16.4, "interband_onset_eV": null, "reflectance_percent": {"450 nm": 64, "550 nm": 65, "633 nm": 61, "650 nm": 59}, "permittivity_at_633_nm": {"ε1": 42, "ε2": 38}, "interband_ε2": {"0.5 eV": 8.5, "0.75 eV": 10, "1 eV": 13, "1.25 eV": 11, "1.5 eV": 13, "2 eV": 41, "3 eV": 29, "5 eV": 8.7}, "colour_CIELAB": {"L*": 84, "a*": -3, "b*": -1, "C*": 3}, "sunlight_absorbed_by_an_opaque_piece_percent": 44, "daylight_through_a_10_nm_film_percent": 7, "absorption_of_a_small_sphere_in_water_um2_per_um3": {"400 to 700 nm": 5.8, "700 to 1350 nm": 2.0}, "mean_interband_ε2_from_800_to_2500_nm": 11}, "ground_state": {"method": "r²SCAN", "program": "dft", "energy_above_hull_meV_per_atom": 49, "magnetic_order": "ferromagnetic"}, "notes_on_the_results": {"notes": ["The mean ε₁ first rises through zero at 0.64 eV, but with an ε₂ of 15 that is too damped to count as a plasmon. The lowest zero that is sharp, or has little loss, is the plasmon at 16.40 eV.", "Up to 8 eV, the mean ε₂ of the transitions between bands has a local peak of 55 at 2.3 eV. It is already over 1 at 0.3 eV, the lowest energy that is looked at, so no onset is given. A clear window, in which it stays under 1 just above the plasmon, is looked for only where the plasmon lies under 5 eV.", "Between 0.5 and 5 eV, a small sphere of it in water absorbs with its most prominent peak at 0.65 eV, where its cross-section for each volume is 4.3 μm² per μm³ and ε is 0.59 + 15i. By 5 eV that cross-section has risen further, to 61. The sphere's plasmon needs ε₁ near −3.5 and a small ε₂.", "The remaining notes are on the crystal's structure and ground state.", "The crystal's relaxation moved far from the starting structure.", "The crystal's relaxation began in space group I4/mmm with 4 atoms in the primitive cell, and ended within 0.03 Å of the higher symmetry of space group Fm-3m."]}, "run_times": {"this_property": ["r²SCAN single point with independent-particle optics (4 atoms, 16×16×16 k-mesh, 65 bands, k·p interpolation between the k-points, spin-polarised): 96 s on 4 vCPUs (Intel Xeon)."]}}